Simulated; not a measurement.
{"formula": "In5Te", "space_group": "Cm", "property": "Bader charges", "method": {"name": "r²SCAN, with Bader's analysis of the density", "program": "our DFT code", "known_error": "In our tests on over 100 crystals, our DFT code's and VASP's mean charges of an element differed by 0.01 e in the median, and by about 0.3 e at most, in perchlorates, where our DFT code's match a calculation with all the electrons."}, "notes": ["Sites are numbered by element in the order of the structure's list, and are given only where an element's atoms differ by 0.05 e or more.", "A Bader charge is not an oxidation state: in a salt it's usually smaller, and in an alloy it also counts how the atoms share the space.", "Our own script averages the atoms' charges, and gives any maximum of the density on a bond between two like atoms of a non-metal or metalloid to those atoms.", "Electrons between the atoms, as in an electride, count as an atom's unless the density has a maximum there.", "The values leave out spin–orbit coupling."], "caution": "The crystal's structure or ground state is in some doubt; see the notes after the results.", "values": {"mean_charges_e": {"In": 0.14, "Te": -0.72}, "charges_of_unlike_sites_e": {"In1": 0.25, "In2": -0.08, "In3": 0.27, "In4": 0.18, "In5": 0.09}, "mean_basin_volumes_Å3": {"In": 27.9, "Te": 35.6}}, "structure": {"cell": {"a": 12.706, "b": 4.119, "c": 8.027, "beta": 123.53}, "sites": [["In", "2a", 0, 0, 0], ["In", "2a", 0.1116, 0, 0.7531], ["In", "2a", 0.3175, 0, 0.6595], ["In", "2a", 0.4592, 0, 0.4132], ["In", "2a", 0.7849, 0, 1.0691], ["Te", "2a", 0.6641, 0, 0.3203]], "relaxed_in": "r²SCAN", "starting_structure": "a calculated one from the Alexandria database"}, "ground_state": {"method": "r²SCAN", "program": "our DFT code", "energy_above_hull_meV_per_atom": 84, "magnetic_order": "none"}, "notes_on_the_results": {"notes": ["The remaining notes are on the crystal's structure and ground state.", "The crystal's relaxation moved far from the starting structure."]}, "run_times": {"this_property": ["Our DFT code, r²SCAN single point with Bader charges (6 atoms, 540 k-points): 36 s on 4 vCPUs (AMD EPYC)."]}}